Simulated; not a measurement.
{"subject": "A step of wet etching: the Si–O bond of SiH(OSiH₃)₂–OSiH₃, attacked in water by H₃O⁺ (hydrolysis), with 3 further water molecules", "context": "The cluster is a free molecule that stands for one site of hydrogen silsesquioxane, with no lattice to hold it. The etchant is met in acid baths. Clusters and etchants are crossed systematically, so this needn't be a workable etch, and one step's rate isn't a film's etch rate.", "cluster_smiles": "[SiH3]O[SiH:1](O[SiH3])[O:2][SiH3]", "etchant_smiles": "[OH3+:3]", "numbered_atoms": "1 is the centre, 2 leaves it, and 3 or an atom like it attacks. Protons on N, O, S and halogens are free to move, so the names are of the starting forms.", "total_charge": 1, "method": {"search": "A learned potential (OrbMol-v2), with a correction for the solvent that we fitted to DFT, searched at random for the complexes, intermediates and saddles, with protons passing directly or by way of the other molecules. It kept only paths on which the named etchant breaks the named bond, though a water may bind the centre too, and which leave the cluster's other bonds whole. So an attack by another of the molecules, on another bond or on a capping group may be faster. Most of that search ran on a quicker network that we taught to copy the potential, which then refined the lowest. All structures are closed shells, so no path by way of radicals, or of the solid's own electrons and holes, was searched.", "structures_and_vibrations": "B3LYP-D4 in PySCF, in a C-PCM continuum of water with SMD's radii (but at least 2 Å for metals), then converged the lowest candidates, followed each saddle downhill to both its ends by relaxations in short steps, and gave the vibrations, by differences of its forces. Its basis is def2-SVP on H to F, and def2-TZVP on heavier atoms without the main groups' f functions, with diffuse functions on N, chalcogens and halogens. Every structure, vibration and energy here is from DFT or beyond. ", "energies": "Final energies are single points by PySCF, in the def2-TZVPD basis with density fitting, in SMD's continuum of water at 25 °C, with SMD18's radii for Br and I and at least 2 Å for each metal. Elements past Kr have def2's scalar-relativistic core potentials, and there is no other relativity, no spin–orbit coupling and no counterpoise correction. The second continuum is C-PCM, with 1.2 times the van der Waals radii (1.32 Å for H, and at least 2.4 Å for metals) and no surface tensions. The values in a vacuum are on the same structures. There most ions with two or more negative charges don't bind their last electrons, which only the basis holds in. CCSD(T) is a composite estimate of its basis limit in a vacuum, with ωB97M-V's solvation energy added: Hartree–Fock in quadruple zeta, MP2's correlation extrapolated from triple and quadruple zeta (both by PySCF), and Psi4's DLPNO-CCSD(T) less its local MP2 in triple zeta, with its normal cut-offs, but for a tight one on pairs and looser ones on triples. The bases are jun-cc-pV(n+d)Z for H, B to F and Al to Cl, cc-pwCVnZ for the d block, and aug-cc-pwCVnZ less its highest diffuse shell for the heavier p block, with core potentials from Cu on. The d block's outer cores and the heavier p block's d shells are correlated, and other cores are frozen. On 14 small reactions of ours, the local approximation was 0.014 eV (0.6% of their mean size) from canonical CCSD(T) on average, and at most 0.04 eV (3%), and bound every complex a little too weakly.", "charges_and_bond_orders": "Charges, Wiberg's bond orders (both in intrinsic atomic orbitals) and frontier levels are ωB97M-V's in SMD. Atoms are numbered by their lines in that point's own structure, and angles are in degrees.", "free_energies": "A free energy adds to each method's energy the zero-point and thermal terms of a rigid rotor and harmonic oscillator, with Grimme's free-rotor entropy for soft modes, at 1 mol/L. Each state is the lowest arrangement that was found for it, with no symmetry number or entropy of conformers, so values are for one bond. Changes of conformer and of hydrogen bonds, the moves of protons away from an intermediate's centre or within the reactants' and products' complexes, and a metal's uptake of water are all taken to be fast.", "barriers_and_rates": "The barrier is the largest rise in free energy along the path, from the separate reactants, their complex, or any intermediate that is reached before that rise's top. B3LYP-D4, with estimated thermal terms, judges which minima off the path are so reached. But where such a minimum seemed deep enough to raise the barrier, and its way in lay within about 30 kJ/mol of that top, ωB97M-V at 25 °C settles it for all methods. Every method's barrier is along the path that is lowest by ωB97M-V, which needn't be its own lowest. Rates are Eyring's, with no tunnelling or recrossing. The continuum is that of pure water at 25 °C at every temperature, which is a rough stand-in for a hot or concentrated bath, and its own entropy is counted in the energy. Bringing molecules together costs a gas's entropy here, so a barrier from the separate reactants probably grows too fast with temperature, by roughly 15 kJ/mol in 100 K, and these rates give no reliable activation energy."}, "known_errors": "These calculations missed their check against measurements, in every method. On 31 measured rates of molecules in water, ωB97M-V's barriers are 13 kJ/mol (17%) off on average, which is over a hundredfold in rate. It orders 49 of 53 clearly different pairs of molecules' rates rightly, but its differences are about as far off as the measured ones are large. Against 19 etch rates of Si, Ge and their compounds, each taken as one site's barrier, it's 27 kJ/mol (30%) off, and orders only 16 of 21 clear pairs rightly, so it doesn't predict selectivities. Its 22 activation energies are 30 kJ/mol (51%) too low on average. No molecule tested an oxidation, fluoride's attack on Si, or any bond of Si or Ge but Si–O, and nothing tested HfO₂, ZrO₂, a low-k film or any III–V compound but AlN. For Si–O bonds, ωB97M-V's barriers are 13 kJ/mol (19%) too high on average for four methylsiloxanes with H₃O⁺ and OH⁻, but 30 (30%) too low against six etch rates of silica. H₃O⁺ has to stay beside the bond, and one of its own few waters attacks, so its barrier is probably higher than in a bath. Water's own path also runs in such a bath, so a barrier above water's doesn't mean that this etchant slows the step. In our own tests, three new searches in place of the one, with an earlier and less thorough way of following them up, moved 102 barriers by 4 kJ/mol (6%) on average, 13 of them by over 10, and by at most 26. Converging and vibrating the structures again in a triple-zeta basis on every atom moved 21 smaller cases' barriers by 1.2 kJ/mol (1.4%) on average, and by at most 4. The forces leave out the grid's response. Adding it, on a finer grid, moved 34 structures' free energies by 0.3 kJ/mol on average (0.4% of a typical barrier), and by at most 3.", "separate_reactants": {"about": "The zero of every level is the cluster alone at 1 mol/L, and the etchant together with its waters at 1 mol/L, each in the continuum.", "cluster": {"centre": "Si3", "centre's_charge": 1.69, "centre's_neighbours": [{"atoms": "Si3–O6", "group": "O(Si), which leaves", "length_ang": 1.628, "bond_order": 0.73, "charge": -1.02, "hydrogen_bonds_accepted": 0}, {"atoms": "Si3–O2", "group": "O(Si)", "length_ang": 1.627, "bond_order": 0.73, "charge": -1.02, "hydrogen_bonds_accepted": 0, "angle_from_the_leaving_atom": 110}, {"atoms": "Si3–O4", "group": "O(Si)", "length_ang": 1.628, "bond_order": 0.73, "charge": -1.02, "hydrogen_bonds_accepted": 0, "angle_from_the_leaving_atom": 110}, {"atoms": "Si3–H11", "group": "H", "length_ang": 1.463, "bond_order": 0.85, "charge": -0.19, "angle_from_the_leaving_atom": 109}], "highest_filled_eV": -10.949, "lowest_empty_eV": 0.882}, "etchant_with_its_waters": {"molecules": "H₃O⁺ + 3 H₂O", "highest_filled_eV": -12.24, "imaginary_modes_counted_as_real_per_cm": ["30i"]}}, "mechanism": "associative: the centre takes a new group, and the bond breaks afterwards", "lowest_path_found": [{"point": "the reactants' complex", "molecules": "Si₄H₁₀O₃ + H₃O⁺ + 3 H₂O", "energy_without_thermal_terms_by_ωB97M-V_kJ_per_mol": -25.6, "centre": "Si3", "centre's_charge": 1.68, "centre's_neighbours": [{"atoms": "Si3–O6", "group": "O(Si), which leaves", "length_ang": 1.633, "bond_order": 0.73, "charge": -1.0, "hydrogen_bonds_accepted": 1}, {"atoms": "Si3–O2", "group": "O(Si)", "length_ang": 1.633, "bond_order": 0.73, "charge": -1.0, "hydrogen_bonds_accepted": 1, "angle_from_the_leaving_atom": 108}, {"atoms": "Si3–O4", "group": "O(Si)", "length_ang": 1.633, "bond_order": 0.73, "charge": -1.0, "hydrogen_bonds_accepted": 1, "angle_from_the_leaving_atom": 108}, {"atoms": "Si3–H15", "group": "H", "length_ang": 1.468, "bond_order": 0.84, "charge": -0.19, "angle_from_the_leaving_atom": 111}]}, {"point": "saddle 1", "what": "Between the two ends of its descents, Si3–O9 forms and H25 moves from O8 to O4.", "unstable_mode_per_cm": "473i", "that_mode_mostly_changes": ["O8–H25", "O4–H25"], "free_energy_at_25_C_kJ_per_mol": {"ωB97M-V": 89.9, "PBE0-D3(BJ)": 89.0, "r²SCAN-D4": 85.5, "LC-ωPBE-D3(BJ)": 89.2, "ωB97M-V in C-PCM": 90.6}, "energy_without_thermal_terms_by_ωB97M-V_kJ_per_mol": 19.8, "centre": "Si3", "centre's_charge": 1.63, "centre's_neighbours": [{"atoms": "Si3–O6", "group": "O(Si), which leaves", "length_ang": 1.631, "bond_order": 0.72, "charge": -1.0, "hydrogen_bonds_accepted": 0}, {"atoms": "Si3–O2", "group": "O(Si)", "length_ang": 1.636, "bond_order": 0.73, "charge": -1.01, "hydrogen_bonds_accepted": 0, "angle_from_the_leaving_atom": 116}, {"atoms": "Si3–O4", "group": "OH(Si)", "length_ang": 1.818, "bond_order": 0.46, "charge": -0.89, "hydrogen_bonds_accepted": 0, "angle_from_the_leaving_atom": 92}, {"atoms": "Si3–O9", "group": "OH₂", "length_ang": 1.99, "bond_order": 0.35, "charge": -0.7, "hydrogen_bonds_accepted": 0, "angle_from_the_leaving_atom": 91}, {"atoms": "Si3–H15", "group": "H", "length_ang": 1.463, "bond_order": 0.83, "charge": -0.2, "angle_from_the_leaving_atom": 122}], "other_changing_bonds": [{"atoms": "O4–H25", "length_ang": 1.173, "bond_order": 0.44}, {"atoms": "O8–H25", "length_ang": 1.247, "bond_order": 0.38}]}, {"point": "intermediate 1", "what": "an adduct", "molecules": "Si₄H₁₃O₄⁺ + 3 H₂O", "free_energy_at_25_C_kJ_per_mol": {"ωB97M-V": 78.2, "PBE0-D3(BJ)": 79.7, "r²SCAN-D4": 80.7, "LC-ωPBE-D3(BJ)": 76.7, "ωB97M-V in C-PCM": 79.8}, "energy_without_thermal_terms_by_ωB97M-V_kJ_per_mol": 12.8, "note": "It's the same molecule as intermediate 2, but for its conformer and any protons away from the centre, with a like group named as the one that leaves. So no saddle need be crossed between them.", "centre": "Si3", "centre's_charge": 1.64, "centre's_neighbours": [{"atoms": "Si3–O6", "group": "O(Si), which leaves", "length_ang": 1.634, "bond_order": 0.73, "charge": -1.01, "hydrogen_bonds_accepted": 0}, {"atoms": "Si3–O2", "group": "OH(Si)", "length_ang": 1.969, "bond_order": 0.35, "charge": -0.84, "hydrogen_bonds_accepted": 0, "angle_from_the_leaving_atom": 91}, {"atoms": "Si3–O4", "group": "O(Si)", "length_ang": 1.64, "bond_order": 0.7, "charge": -1.01, "hydrogen_bonds_accepted": 0, "angle_from_the_leaving_atom": 117}, {"atoms": "Si3–O10", "group": "OH₂", "length_ang": 1.83, "bond_order": 0.47, "charge": -0.71, "hydrogen_bonds_accepted": 0, "angle_from_the_leaving_atom": 91}, {"atoms": "Si3–H15", "group": "H", "length_ang": 1.463, "bond_order": 0.84, "charge": -0.2, "angle_from_the_leaving_atom": 122}], "imaginary_modes_counted_as_real_per_cm": ["14i"]}, {"point": "intermediate 2", "what": "an adduct", "molecules": "Si₄H₁₃O₄⁺ + 3 H₂O", "free_energy_at_25_C_kJ_per_mol": {"ωB97M-V": 79.8, "PBE0-D3(BJ)": 81.3, "r²SCAN-D4": 82.4, "LC-ωPBE-D3(BJ)": 78.4, "ωB97M-V in C-PCM": 81.6}, "energy_without_thermal_terms_by_ωB97M-V_kJ_per_mol": 12.9, "note": "It's the same molecule as intermediate 1, but for its conformer and any protons away from the centre, with a like group named as the one that leaves. So no saddle need be crossed between them.", "centre": "Si3", "centre's_charge": 1.64, "centre's_neighbours": [{"atoms": "Si3–O6", "group": "OH(Si), which leaves", "length_ang": 1.97, "bond_order": 0.35, "charge": -0.84, "hydrogen_bonds_accepted": 0}, {"atoms": "Si3–O2", "group": "O(Si)", "length_ang": 1.633, "bond_order": 0.73, "charge": -1.01, "hydrogen_bonds_accepted": 0, "angle_from_the_leaving_atom": 91}, {"atoms": "Si3–O4", "group": "O(Si)", "length_ang": 1.64, "bond_order": 0.7, "charge": -1.01, "hydrogen_bonds_accepted": 0, "angle_from_the_leaving_atom": 85}, {"atoms": "Si3–O8", "group": "OH₂", "length_ang": 1.828, "bond_order": 0.47, "charge": -0.71, "hydrogen_bonds_accepted": 0, "angle_from_the_leaving_atom": 177}, {"atoms": "Si3–H15", "group": "H", "length_ang": 1.462, "bond_order": 0.84, "charge": -0.2, "angle_from_the_leaving_atom": 87}]}, {"point": "saddle 2", "what": "Between the two ends of its descents, Si3–O6 breaks and H26 moves from O9 to O8.", "unstable_mode_per_cm": "502i", "that_mode_mostly_changes": ["O9–H26", "O8–H26"], "free_energy_at_25_C_kJ_per_mol": {"ωB97M-V": 88.8, "PBE0-D3(BJ)": 87.9, "r²SCAN-D4": 86.0, "LC-ωPBE-D3(BJ)": 86.4, "ωB97M-V in C-PCM": 91.4}, "energy_without_thermal_terms_by_ωB97M-V_kJ_per_mol": 24.2, "centre": "Si3", "centre's_charge": 1.64, "centre's_neighbours": [{"atoms": "Si3–O6", "group": "OH(Si), which leaves", "length_ang": 2.101, "bond_order": 0.28, "charge": -0.85, "hydrogen_bonds_accepted": 0}, {"atoms": "Si3–O2", "group": "O(Si)", "length_ang": 1.631, "bond_order": 0.73, "charge": -1.01, "hydrogen_bonds_accepted": 0, "angle_from_the_leaving_atom": 88}, {"atoms": "Si3–O4", "group": "O(Si)", "length_ang": 1.638, "bond_order": 0.71, "charge": -1.01, "hydrogen_bonds_accepted": 0, "angle_from_the_leaving_atom": 83}, {"atoms": "Si3–O9", "group": "OH₂", "length_ang": 1.774, "bond_order": 0.53, "charge": -0.77, "hydrogen_bonds_accepted": 0, "angle_from_the_leaving_atom": 178}, {"atoms": "Si3–H15", "group": "H", "length_ang": 1.462, "bond_order": 0.85, "charge": -0.19, "angle_from_the_leaving_atom": 83}], "other_changing_bonds": [{"atoms": "O8–H26", "length_ang": 1.21, "bond_order": 0.41}, {"atoms": "O9–H26", "length_ang": 1.204, "bond_order": 0.42}]}, {"point": "the products' complex", "molecules": "Si₃H₈O₃ + SiH₄O + H₃O⁺ + 2 H₂O", "energy_without_thermal_terms_by_ωB97M-V_kJ_per_mol": -12.5, "centre": "Si3", "centre's_charge": 1.7, "centre's_neighbours": [{"atoms": "Si3–O6", "group": "OH(Si), which leaves", "length_ang": 3.97, "bond_order": 0, "charge": -0.88, "hydrogen_bonds_accepted": 1}, {"atoms": "Si3–O2", "group": "O(Si)", "length_ang": 1.619, "bond_order": 0.75, "charge": -1.01, "hydrogen_bonds_accepted": 0}, {"atoms": "Si3–O4", "group": "O(Si)", "length_ang": 1.621, "bond_order": 0.73, "charge": -1.02, "hydrogen_bonds_accepted": 0}, {"atoms": "Si3–O10", "group": "OH", "length_ang": 1.651, "bond_order": 0.72, "charge": -0.88, "hydrogen_bonds_accepted": 1}, {"atoms": "Si3–H15", "group": "H", "length_ang": 1.467, "bond_order": 0.85, "charge": -0.2}]}], "barrier": {"range_over_the_methods_kJ_per_mol": 5.4, "that_range_as_percent_of_ωB97M-V's_barrier": 6, "by_ωB97M-V_it_runs": "from the separate reactants to saddle 1", "its_parts_by_ωB97M-V_kJ_per_mol": {"energy_in_a_vacuum": -9.6, "the_continuum": 29.4, "zero_point_energy": 6.5, "thermal_enthalpy": -5.1, "minus_T_times_entropy": 68.7}, "the_same_rise_by_the_structures'_B3LYP-D4_kJ_per_mol": 95.6}, "rates": [{"celsius": 25, "barrier_by_ωB97M-V_kJ_per_mol": 89.9, "log10_of_the_rate_per_second_with_1_mol_per_L_of_etchant": {"ωB97M-V": -3.0, "PBE0-D3(BJ)": -2.8, "r²SCAN-D4": -2.3, "LC-ωPBE-D3(BJ)": -2.8, "ωB97M-V in C-PCM": -3.2}, "log10_of_the_dilute_rate_constant_from_the_separate_reactants_by_ωB97M-V_L_per_mol_s": -3.0}, {"celsius": 80, "barrier_by_ωB97M-V_kJ_per_mol": 101.7, "log10_of_the_rate_per_second_with_1_mol_per_L_of_etchant": {"ωB97M-V": -2.2, "PBE0-D3(BJ)": -2.0, "r²SCAN-D4": -1.5, "LC-ωPBE-D3(BJ)": -2.1, "ωB97M-V in C-PCM": -2.3}}, {"celsius": 160, "barrier_by_ωB97M-V_kJ_per_mol": 118.6, "log10_of_the_rate_per_second_with_1_mol_per_L_of_etchant": {"ωB97M-V": -1.3, "PBE0-D3(BJ)": -1.2, "r²SCAN-D4": -0.8, "LC-ωPBE-D3(BJ)": -1.3, "ωB97M-V in C-PCM": -1.4}}], "another_path": {"mechanism": "associative: the centre takes a new group, and the bond breaks afterwards", "points": ["the reactants' complex", {"point": "saddle 3", "what": "Between the two ends of its descents, Si3–O11 forms and H26 moves from O9 to O6.", "unstable_mode_per_cm": "460i", "that_mode_mostly_changes": ["O9–H26", "O6–H26"], "free_energy_at_25_C_kJ_per_mol": {"ωB97M-V": 92.4, "PBE0-D3(BJ)": 92.1, "r²SCAN-D4": 87.5, "LC-ωPBE-D3(BJ)": 91.8, "ωB97M-V in C-PCM": 91.8}, "energy_without_thermal_terms_by_ωB97M-V_kJ_per_mol": 21.0, "centre": "Si3", "centre's_charge": 1.63, "centre's_neighbours": [{"atoms": "Si3–O6", "group": "OH(Si), which leaves", "length_ang": 1.816, "bond_order": 0.47, "charge": -0.89, "hydrogen_bonds_accepted": 0}, {"atoms": "Si3–O2", "group": "O(Si)", "length_ang": 1.634, "bond_order": 0.72, "charge": -1.0, "hydrogen_bonds_accepted": 0, "angle_from_the_leaving_atom": 93}, {"atoms": "Si3–O4", "group": "O(Si)", "length_ang": 1.631, "bond_order": 0.73, "charge": -1.01, "hydrogen_bonds_accepted": 0, "angle_from_the_leaving_atom": 95}, {"atoms": "Si3–O11", "group": "OH₂", "length_ang": 2.009, "bond_order": 0.33, "charge": -0.7, "hydrogen_bonds_accepted": 0, "angle_from_the_leaving_atom": 177}, {"atoms": "Si3–H15", "group": "H", "length_ang": 1.463, "bond_order": 0.84, "charge": -0.2, "angle_from_the_leaving_atom": 91}], "other_changing_bonds": [{"atoms": "O6–H26", "length_ang": 1.171, "bond_order": 0.45}, {"atoms": "O9–H26", "length_ang": 1.251, "bond_order": 0.38}]}, "intermediate 2", "saddle 2", "the products' complex"], "barrier_at_25_C_kJ_per_mol": {"ωB97M-V": 92.4, "PBE0-D3(BJ)": 92.1, "r²SCAN-D4": 87.5, "LC-ωPBE-D3(BJ)": 91.8, "ωB97M-V in C-PCM": 91.8}}, "net_reaction": {"about": "That bond's reaction with the neutral reagent, between separate molecules in the continuum with no explicit water, each at 1 mol/L but for water, which is pure. Against eight measured equilibria, ωB97M-V's net reactions are 28 kJ/mol (109%) too favourable for the four in which HF replaces a borate's OH, and 6 (47%) off on average for the rest.", "smiles": "O + [SiH3]O[SiH](O[SiH3])O[SiH3] >> O[SiH3] + O[SiH](O[SiH3])O[SiH3]", "free_energy_at_25_C_kJ_per_mol": {"ωB97M-V": 6.8, "PBE0-D3(BJ)": 8.2, "r²SCAN-D4": 5.9, "LC-ωPBE-D3(BJ)": 9.9, "CCSD(T)": 9.2, "ωB97M-V in C-PCM": 6.9}, "energy_without_thermal_terms_by_ωB97M-V_kJ_per_mol": 21.3}, "other_saddles_or_held_points": {"about": "These are the structures' own B3LYP-D4 energies, with no thermal terms, above the reactants' complex. None is on the paths above.", "list": [{"between": ["the reactants' complex", "an adduct"], "is_a_saddle": true, "energy_kJ_per_mol": 62.0, "changing_bonds_ang": ["Si–O 2.27"]}, {"between": ["the products' complex", "an adduct"], "is_a_saddle": true, "energy_kJ_per_mol": 78.4, "changing_bonds_ang": ["Si–O 2.22"]}, {"between": ["the products' complex", "an adduct"], "is_a_saddle": true, "energy_kJ_per_mol": 85.2, "changing_bonds_ang": ["Si–O 1.83", "O–H 1.25", "O–H 1.08", "O–H 1.17", "O–H 1.39"]}, {"between": ["an adduct", "an adduct"], "is_a_saddle": true, "energy_kJ_per_mol": 85.4, "changing_bonds_ang": ["O–H 1.24", "O–H 1.09", "O–H 1.18", "O–H 1.36"]}]}, "starts_in_the_search": 9700, "series": ["Si(OSiH₃)₂R–OSiH₃, in which what changes is the group R on the centre", "Si–OSiH₃, with OSiH₃ or H on the centre, in which what changes is the number of H groups on the centre", "SiH(OSiH₃)₂–OSiH₃ with each etchant"], "structures_ang": {"the separate cluster": ["Si 1.276 -0.475 -2.249", "O 0.045 0.480 -1.705", "Si -1.075 0.769 -0.561", "O -0.399 1.595 0.669", "Si 0.950 1.862 1.581", "O -1.669 -0.642 -0.009", "Si -1.509 -1.902 1.044", "H 1.302 -1.741 -1.478", "H 2.558 0.246 -2.074", "H 1.051 -0.760 -3.684", "H -2.163 1.560 -1.137", "H 2.108 1.162 0.973", "H 0.714 1.347 2.949", "H 1.207 3.319 1.628", "H -1.102 -3.111 0.291", "H -2.815 -2.134 1.702", "H -0.480 -1.574 2.061"], "the reactants' complex": ["Si -1.809 -1.862 1.971", "O -0.718 -1.431 0.784", "Si -0.654 -1.089 -0.811", "O 0.914 -0.914 -1.228", "Si 2.309 -1.809 -1.421", "O -1.408 0.338 -1.057", "Si -1.967 1.311 -2.291", "O 1.506 1.932 -1.162", "O -1.411 1.723 1.506", "O 1.811 -0.558 1.942", "O 1.151 1.862 1.382", "H -1.973 -3.332 1.956", "H -1.238 -1.418 3.260", "H -3.106 -1.199 1.710", "H -1.287 -2.154 -1.599", "H 2.325 -2.378 -2.787", "H 2.338 -2.894 -0.415", "H 3.445 -0.882 -1.233", "H -3.276 0.797 -2.751", "H -2.110 2.671 -1.730", "H -0.993 1.298 -3.405", "H 2.403 2.154 -1.457", "H 1.342 1.945 0.378", "H 1.386 0.987 -1.379", "H -1.876 2.575 1.514", "H -1.611 1.324 0.637", "H 1.917 -0.756 2.886", "H 1.002 -1.030 1.665", "H 1.457 0.924 1.657", "H 0.129 1.866 1.476"], "saddle 1": ["Si -2.477 -0.818 -0.527", "O -1.169 0.176 -0.521", "Si 0.456 0.333 -0.427", "O 0.760 -1.401 0.029", "Si 1.338 -2.638 -0.958", "O 1.278 0.181 -1.828", "Si 2.083 0.881 -3.083", "O 0.112 -1.741 2.334", "O 0.226 2.285 -0.737", "O -0.898 2.966 1.524", "O -1.259 0.499 2.910", "H -2.069 -2.230 -0.720", "H -3.188 -0.683 0.768", "H -3.373 -0.404 -1.632", "H 1.088 0.797 0.808", "H 2.757 -2.395 -1.293", "H 0.517 -2.722 -2.182", "H 1.203 -3.871 -0.152", "H 2.522 -0.205 -3.986", "H 3.259 1.625 -2.574", "H 1.182 1.809 -3.808", "H -0.390 -0.921 2.615", "H 0.893 -1.801 2.911", "H -0.359 2.547 -1.470", "H 0.476 -1.608 1.148", "H -0.195 2.661 0.104", "H -0.365 3.550 2.086", "H -1.008 2.136 2.043", "H -1.203 0.702 3.859", "H -2.197 0.292 2.760"], "intermediate 1": ["Si -0.718 2.800 1.089", "O -1.272 1.553 0.086", "Si -0.201 0.033 -0.562", "O 1.030 0.712 0.283", "Si 2.560 0.546 0.875", "O -1.169 -1.012 0.238", "Si -2.202 -1.120 1.519", "O 2.653 -0.768 -2.932", "O -3.591 1.751 -0.971", "O 0.770 -1.358 -1.249", "O 1.449 -3.308 0.316", "H -1.895 3.675 1.286", "H -0.275 2.232 2.376", "H 0.369 3.545 0.423", "H -0.518 0.498 -1.911", "H 2.835 1.729 1.721", "H 3.531 0.484 -0.243", "H 2.656 -0.693 1.683", "H -3.526 -0.564 1.152", "H -1.659 -0.380 2.683", "H -2.339 -2.555 1.855", "H 3.463 -0.528 -2.453", "H -4.156 1.032 -0.643", "H 2.915 -1.493 -3.523", "H -2.200 1.645 -0.345", "H -3.558 1.626 -1.934", "H 1.512 -1.169 -1.913", "H 1.034 -2.131 -0.643", "H 1.824 -2.953 1.138", "H 0.679 -3.829 0.599"], "intermediate 2": ["Si 2.807 0.673 0.279", "O 1.521 -0.060 -0.447", "Si -0.104 0.006 -0.599", "O -0.993 -0.173 0.768", "Si -1.681 -1.217 1.842", "O -0.090 1.922 -0.140", "Si -0.803 2.617 1.230", "O -0.153 -1.751 -1.101", "O 0.933 3.371 -1.982", "O -2.402 -2.834 -1.802", "O 1.256 -3.479 0.220", "H 3.167 1.912 -0.450", "H 3.939 -0.279 0.236", "H 2.481 1.005 1.687", "H -0.743 0.401 -1.854", "H -2.768 -1.978 1.180", "H -2.231 -0.408 2.951", "H -0.659 -2.160 2.357", "H -0.192 2.046 2.444", "H -2.264 2.403 1.207", "H -0.493 4.060 1.122", "H 0.296 2.543 -0.860", "H 0.405 -2.433 -0.594", "H -1.032 -2.169 -1.388", "H 1.855 3.582 -1.760", "H 0.501 4.230 -2.116", "H -3.069 -2.694 -1.109", "H -2.787 -2.444 -2.604", "H 2.209 -3.326 0.112", "H 1.092 -3.365 1.171"], "saddle 2": ["Si -1.119 -0.889 -1.978", "O -0.751 -1.077 -0.380", "Si 0.429 -0.798 0.710", "O 0.862 0.765 0.941", "Si 0.536 2.185 1.710", "O 1.770 -0.660 -0.902", "Si 2.666 0.706 -1.293", "O -2.845 0.084 2.122", "O -0.678 -0.978 2.084", "O -3.071 1.438 -0.108", "O 2.370 -2.939 -1.987", "H -0.365 -1.870 -2.794", "H -0.797 0.484 -2.430", "H -2.568 -1.143 -2.127", "H 1.339 -1.860 1.137", "H 0.152 1.932 3.119", "H -0.570 2.883 1.012", "H 1.763 3.011 1.657", "H 3.567 1.075 -0.181", "H 1.751 1.818 -1.617", "H 3.466 0.341 -2.486", "H -0.291 -1.021 2.974", "H -2.948 0.639 1.282", "H -2.899 0.701 2.871", "H -3.866 1.994 -0.152", "H -1.755 -0.441 2.121", "H 2.021 -1.547 -1.324", "H -2.331 2.057 -0.219", "H 2.580 -3.610 -1.317", "H 1.584 -3.281 -2.445"], "the products' complex": ["Si 2.826 1.201 1.680", "O 1.462 0.432 2.192", "Si -0.110 0.048 2.158", "O -0.927 1.164 1.312", "Si -2.189 1.815 0.483", "O 0.443 -0.110 -1.770", "Si 1.087 1.384 -2.095", "O 1.634 -2.059 -0.313", "O -2.032 -1.038 -2.014", "O -0.280 -1.437 1.456", "O -2.408 -2.131 0.144", "H 3.244 0.642 0.373", "H 3.885 0.965 2.688", "H 2.567 2.653 1.546", "H -0.646 -0.038 3.521", "H -2.575 3.089 1.133", "H -1.773 2.076 -0.912", "H -3.337 0.877 0.495", "H 0.195 2.003 -3.100", "H 2.461 1.248 -2.637", "H 1.130 2.227 -0.877", "H 2.552 -1.924 -0.025", "H 1.615 -2.939 -0.724", "H 0.957 -0.788 -1.263", "H -2.051 -1.674 -2.748", "H -2.267 -1.652 -0.841", "H 0.445 -1.739 0.842", "H -1.605 -1.876 0.715", "H -3.198 -1.746 0.565", "H -1.102 -0.673 -1.983"], "saddle 3": ["Si 2.954 1.082 -1.995", "O 1.939 1.023 -0.694", "Si 0.411 0.691 -0.219", "O -0.267 -0.695 -0.745", "Si -0.435 -2.324 -0.613", "O 0.964 0.016 1.374", "Si 2.535 -0.381 1.837", "O -2.833 0.913 -1.634", "O -0.985 -0.391 2.747", "O -3.038 -0.096 1.037", "O -0.289 1.479 -1.929", "H 2.731 2.337 -2.751", "H 2.712 -0.084 -2.876", "H 4.337 1.046 -1.472", "H -0.406 1.703 0.452", "H 0.374 -2.843 0.516", "H 0.016 -2.952 -1.877", "H -1.865 -2.635 -0.382", "H 2.390 -1.078 3.134", "H 3.340 0.847 1.995", "H 3.135 -1.278 0.828", "H -3.448 1.658 -1.725", "H -2.935 0.606 -0.704", "H -0.997 -1.303 3.083", "H -1.784 -0.299 2.148", "H 0.056 -0.204 2.079", "H -3.763 0.380 1.475", "H -3.399 -0.982 0.863", "H -0.162 2.438 -2.026", "H -1.289 1.326 -1.925"]}, "run_times": ["search by a learned potential (OrbMol-v2) plus a model of solvation (30 atoms): 1,001 s on 32 vCPUs (AMD EPYC).", "convergence of saddles, with the descents to their ends, by B3LYP-D4 in C-PCM water, in PySCF, 8 runs (30 atoms): 588 to 1,742 s each on 16 vCPUs (AMD EPYC, Intel Xeon).", "relaxation of the lowest candidates by B3LYP-D4 in C-PCM water, in PySCF, 4 runs (30 atoms): 339 to 550 s each on 16 vCPUs (AMD EPYC).", "vibrations by B3LYP-D4 in C-PCM water, in PySCF, 7 runs (30 atoms): 502 to 967 s each on 32 vCPUs (AMD EPYC, Intel Xeon).", "def2-TZVPD single points in PySCF, in four functionals in SMD water, and in ωB97M-V also in C-PCM and a vacuum, 14 runs (30 atoms): 444 to 703 s each on 8 vCPUs (AMD EPYC, Intel Xeon).", "search by a learned potential (OrbMol-v2) plus a model of solvation, 3 runs (13 to 17 atoms): 121 to 310 s each on 16 vCPUs (AMD EPYC).", "relaxation of the lowest candidates by B3LYP-D4 in C-PCM water, in PySCF (17 atoms): 175 s on 8 vCPUs (AMD EPYC).", "vibrations by B3LYP-D4 in C-PCM water, in PySCF, 2 runs (14 to 17 atoms): 137 to 191 s each on 16 vCPUs (AMD EPYC).", "relaxation of the lowest candidates by B3LYP-D4 in C-PCM water, in PySCF, 4 runs (3 to 14 atoms): 17 to 184 s each on 4 vCPUs (AMD EPYC).", "vibrations by B3LYP-D4 in C-PCM water, in PySCF, 3 runs (3 to 13 atoms): 7 to 149 s each on 4 vCPUs (AMD EPYC, Intel Xeon).", "search by a learned potential (OrbMol-v2) plus a model of solvation, 2 runs (3 to 6 atoms): 10 to 18 s each on 4 vCPUs (AMD EPYC).", "def2-TZVPD single points in PySCF, in four functionals in SMD water, and in ωB97M-V also in C-PCM and a vacuum, 5 runs (3 to 17 atoms): 18 to 277 s each on 4 vCPUs (AMD EPYC)."]}